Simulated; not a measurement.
{"formula": "La2MgRh5B2", "space_group": "P4/mbm", "property": "Bader charges", "method": {"name": "r²SCAN, with Bader's analysis of the density", "program": "our DFT code", "known_error": "In our tests on over 100 crystals, our DFT code's and VASP's mean charges of an element differed by 0.01 e in the median, and by about 0.3 e at most, in perchlorates, where our DFT code's match a calculation with all the electrons."}, "notes": ["Sites are numbered by element in the order of the structure's list, and are given only where an element's atoms differ by 0.05 e or more.", "A Bader charge is not an oxidation state: in a salt it's usually smaller, and in an alloy it also counts how the atoms share the space.", "Our own script averages the atoms' charges, and gives any maximum of the density on a bond between two like atoms of a non-metal or metalloid to those atoms.", "Electrons between the atoms, as in an electride, count as an atom's unless the density has a maximum there."], "structure": {"cell": {"a": 9.882, "c": 3.215}, "sites": [["La", "4g", 0.1775, 0.6775, 0], ["Mg", "2a", 0, 0, 0], ["Rh", "2c", 0, 0.5, 0.5], ["Rh", "8j", 0.0699, 0.2314, 0.5], ["B", "4g", 0.3798, 0.8798, 0]], "relaxed_in": "r²SCAN", "starting_structure": "a calculated one from the Alexandria database"}, "values": {"mean_charges_e": {"La": 1.41, "Mg": 1.54, "Rh": -0.81, "B": -0.15}, "charges_of_unlike_sites_e": {"Rh1": -0.39, "Rh2": -0.92}, "mean_basin_volumes_Å3": {"La": 18.1, "Mg": 6.2, "Rh": 19.7, "B": 8.1}}, "ground_state": {"method": "r²SCAN", "program": "our DFT code", "energy_above_hull_meV_per_atom": 55, "magnetic_order": "none"}, "run_times": {"this_property": ["Our DFT code, r²SCAN single point with Bader charges (20 atoms, 288 k-points): 17 s on 16 vCPUs (AMD EPYC)."]}}